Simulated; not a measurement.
{"material": "amorphous Ge₁₉Ga₁₁Te₅₈Se₁₂", "family": "selector and phase-change alloys", "design": {"base": "Te", "second": "Ge", "second_percent": 19, "third": "Ga", "third_percent": 11, "fourth": "Se", "fourth_percent": 12}, "nominal_atomic_percent": {"Ga": 11.0, "Ge": 19.0, "Se": 12.0, "Te": 58.0}, "method": "A learned potential (a NEP) cooled 6 melts of about 100 atoms (starting temperature 1200 K) at 0.7 K/ps, under 0.3 GPa, and another, PET-MAD, annealed them. r²SCAN+rVV10 then relaxed each glass's atoms and volume at 0 K. The melts were cooled under a load, which was chosen to bring six trial glasses near their measured densities. So fast a quench leaves more disorder than a real glass has, and the composition may really crystallise or unmix. VASP then calculated the cells in r²SCAN+rVV10 at one k-point, without spin. A cell counts as relaxed if no force is over 0.15 eV/Å. A learned potential proposes how the ions follow a strain or a field, and directions in which it slides are pinned. That can leave one cell's modulus a fifth too high. The moduli are Voigt's averages, an upper bound. Neighbours are counted within 0.4 Å of the sum of their covalent radii but not across four-membered rings, and their means are over the atoms. The mean bond length averages each kind of bond's median. The formation energy is from the elements' crystals and molecules, whose runs had their own cutoff and k-meshes, with no correction. The electrons' responses are plain r²SCAN's. The spectrum is of independent electrons on a finer mesh, with the empty bands raised by HSE06's shift. Tauc's line is fitted where α is 100,000 to 400,000 per cm. The index is at 1550 nm, from that spectrum alone. The index leaves out the defects' absorption, below the Tauc gap or under 0.25 eV in r²SCAN. A nearly gapless cell's index can be a fifth from the others'.", "check_against_measurements": {"summary": "Against measurements on chalcogenide films and glasses, this method's mean error, and its root-mean-square error in a change, were: density 3% low and 4% (32 cases, and 1 with no value); Young's modulus 14% low and 20% (32 cases); index 7% high and 11% (18 cases); dielectric constant κ 4% high and 24% (8 cases, and 2 with no value); Tauc gap 22% low and 29% (27 cases). Over amorphous materials of all sorts, they were 1% high and 2% for 50 bond lengths, and 1% high and 13% for 53 coordination numbers. Between like materials the Tauc gap did no better than predicting no change. There were too few cases to judge dielectric constant κ. No formation energy or thermal conductivity was compared.", "properties": {"density": {"bar": "met", "least_change_taken_as_resolved": "10%"}, "Young's modulus": {"bar": "missed, with an error in a change of 20%, against a bar of 13% and 44% for predicting no change", "least_change_taken_as_resolved": "22%"}, "refractive index": {"bar": "missed, with an error in a change of 11%, against a bar of 3.5% and 22% for predicting no change", "least_change_taken_as_resolved": "13%"}, "mean bond length": {"bar": "missed, with an error in a change of 2.7% among films, against a bar of 2% and 22% for predicting no change", "least_change_taken_as_resolved": "4%"}, "mean coordination number": {"bar": "missed, with an error in a change of 13% (15% among films), against a bar of 10% and 69% for predicting no change", "least_change_taken_as_resolved": "17%"}}, "failed": {"Tauc gap, between like materials": "an error in a change of 29%, against a bar of 9% and 24% for predicting no change"}}, "remarks": ["Tauc's line is fitted to the cells' mean r²SCAN spectrum of independent electrons, raised by that much, where α is 100,000 to 400,000 cm⁻¹."], "density_g_per_cm3": {"mean": 5.263, "standard_error": 0.025, "cells": 6}, "youngs_modulus_gpa": {"mean": 22.137, "standard_error": 0.348, "cells": 6}, "refractive_index": {"mean": 3.995, "standard_error": 0.19, "cells": 4}, "tauc_gap_ev": {"mean": 0.759, "standard_error": 0.076, "cells": 4}, "mean_coordination": {"mean": 2.77, "standard_error": 0.019, "cells": 6}, "mean_bond_length_angstrom": {"mean": 2.63, "standard_error": 0.006, "cells": 6}, "formation_energy_ev_per_atom": {"mean": -0.085, "standard_error": 0.004, "cells": 6}, "reuss_lower_bound_on_youngs_modulus_gpa": 20.382, "neighbours": {"Ga": {"Ge": {"number": 0.03, "median_distance_angstrom": 2.5}, "Se": {"number": 1.409, "median_distance_angstrom": 2.423}, "Te": {"number": 2.561, "median_distance_angstrom": 2.65}}, "Ge": {"Ge": {"number": 0.175, "median_distance_angstrom": 2.494}, "Se": {"number": 0.553, "median_distance_angstrom": 2.386}, "Te": {"number": 2.965, "median_distance_angstrom": 2.638}}, "Se": {"Ga": {"number": 1.292, "median_distance_angstrom": 2.423}, "Ge": {"number": 0.875, "median_distance_angstrom": 2.386}, "Te": {"number": 0.111, "median_distance_angstrom": 2.811}}, "Te": {"Ga": {"number": 0.486, "median_distance_angstrom": 2.65}, "Ge": {"number": 0.971, "median_distance_angstrom": 2.638}, "Se": {"number": 0.023, "median_distance_angstrom": 2.811}, "Te": {"number": 0.851, "median_distance_angstrom": 2.822}}}, "spectrum": {"note": "Near and below the gap it includes the defect states that so fast a quench leaves.", "photon_energy_ev": [0.3, 0.8, 1.3, 1.8, 2.3, 2.8, 3.3, 3.8], "epsilon_2": [0.0, 4.225, 4.983, 8.631, 11.078, 11.627, 11.199, 10.852]}, "notes_on_the_results": {"remarks": ["Cell 1 gave no response to a field. Its gap in r²SCAN is under 0.25 eV, which is too narrow for a finite field.", "Cell 2 gave no response to a field. Its gap in r²SCAN is under 0.25 eV, which is too narrow for a finite field.", "Cell 3 gave no response to a field. Its ε∞ was very uneven or far too large, as a level in the gap can make it, and is left out.", "HSE06's highest filled and lowest empty levels at Γ, which may be a defect's, lie 0.33, 0.19, 0.64, 1.20 eV apart in the cells. It puts the six levels on each side of the gap 0.34 eV further apart, on average, than r²SCAN does.", "The cells' own indices are 4.084, 3.985, 4.404, 3.490, and those cells' mean density is 5.275 g/cm³.", "These cells' mean spectrum absorbs at the index's wavelength (α is about 40,000 cm⁻¹), so that figure is the real part."]}, "run_times": ["melt and quench on a learned NEP in LAMMPS, and an anneal on PET-MAD-S 1.6, 6 runs (98 to 102 atoms): 867 to 1,553 s each on 4 vCPUs (AMD EPYC, Intel Xeon).", "r²SCAN+rVV10 relaxation in VASP, 6 runs (98 to 102 atoms): 784 to 1,822 s each on 16 vCPUs (AMD EPYC).", "r²SCAN response to a field in VASP, with no result, 2 runs: 93 to 129 s each on 16 vCPUs (AMD EPYC, Intel Xeon).", "r²SCAN+rVV10 elastic constants in VASP, 6 runs (98 to 102 atoms): 916 to 1,782 s each on 16 vCPUs (AMD EPYC, Intel Xeon).", "HSE06 levels in VASP, 4 runs (98 to 102 atoms): 257 to 379 s each on 16 vCPUs (AMD EPYC).", "r²SCAN optical spectrum in VASP, 4 runs (98 to 102 atoms): 720 to 1,036 s each on 16 vCPUs (AMD EPYC, Intel Xeon).", "r²SCAN response to a field in VASP, 2 runs (98 to 102 atoms): 2,437 to 2,774 s each on 16 vCPUs (AMD EPYC, Intel Xeon).", "r²SCAN+rVV10 force constants in VASP, 2 runs (98 to 102 atoms): 765 to 1,527 s each on 16 vCPUs (AMD EPYC)."]}